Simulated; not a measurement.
{"formula": "Y2GaSi", "space_group": "P2_1/m", "property": "plasma frequency and Fermi velocity", "method": {"name": "r²SCAN", "program": "The DFT code and BoltzTraP2 26.3.1", "known_error": "In our tests on 28 metals, its plasma frequencies missed the measured ones by 13% in the median and were mostly too high, most of all in the magnets Fe and FeSn, at 1.7 and 2.6 times the measured."}, "notes": ["BoltzTraP2 interpolated the bands from 426 irreducible k-points. The sums over the Fermi surface are at 300 K, without spin–orbit coupling. The plasma frequency is Drude's, unscreened. All electrons are taken to have one mean free path λ, which isn't calculated. Correlations that make electrons heavier are left out.", "These are the figures of the magnetic order that is given, and can change much with that order."], "caution": "Some of these results are doubtful; see the notes after them.", "values": {"plasma_frequency_eV": 2.39, "rms_fermi_velocity_1e5_m_per_s": 3.75, "resistivity_times_mean_free_path_1e-16_ohm_m2": 34.5, "lowest_plasma_frequency_eV": 0.95, "highest_plasma_frequency_eV": 3.9, "resistivity_times_mean_free_path_along_best_axis_1e-16_ohm_m2": 13.8, "resistivity_times_mean_free_path_along_worst_axis_1e-16_ohm_m2": 173}, "structure": {"cell": {"a": 5.782, "b": 3.947, "c": 8.392, "beta": 107.84}, "sites": [["Y", "2e", 0.2077, 0.25, 0.4277], ["Y", "2e", 0.7143, 0.25, 0.9308], ["Ga", "2e", 0.6382, 0.25, 0.2869], ["Si", "2e", 0.14, 0.25, 0.7875]], "relaxed_in": "r²SCAN", "starting_structure": "a calculated one from the Open Quantum Materials Database"}, "ground_state": {"method": "r²SCAN", "program": "dft", "energy_above_hull_meV_per_atom": 0, "magnetic_order": "antiferromagnetic", "kind_of_order_is_decided_in_this_method": false}, "notes_on_the_results": {"notes": ["The plasma frequency is 3.90 eV along b, 1.06 at 14° from [10−1] and 0.95 at 8° from [101], with a root mean square of 2.39. On their own k-mesh, these sums have 0.36 states per eV and atom at the Fermi level.", "The resistivity times λ is 13.8 × 10⁻¹⁶ Ω m² along b, 119 at 19° from [10−1] and 173 at 3° from [101], with a harmonic mean of 34.5.", "Its free electrons move almost only along one direction. Such a metal often opens a gap by a Peierls distortion, which needs a larger cell or less symmetry than the relaxation allows.", "The remaining notes are on the crystal's structure and ground state.", "The magnetic order is undecided, since the lowest states are too close to rank with confidence. Only some starts reach its moments, and DFT often gives such a metal moments that the real one lacks, so this one's may not be real."]}, "run_times": {"this_property": ["r²SCAN single point with band energies, 5 runs (16 atoms, 264 k-points, spin-polarised): from 40 s (bands at 59 k-points) to 97 s (bands at 320 k-points) on 16 vCPUs, summing to 5.2 min.", "BoltzTraP2, band interpolation and Boltzmann transport, 3 runs (16 atoms, 20 bands): from 5 s (59 irreducible k-points) to 8 s (426 irreducible k-points) on 4 vCPUs (AMD EPYC), summing to 18 s.", "Together these used 84 vCPU-minutes."]}}